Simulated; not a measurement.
{"formula": "C8H8INO", "space_group": "P2_1/c", "property": "orbital make-up of the electronic states", "method": {"name": "r²SCAN+rVV10, with Löwdin's projections of the states", "program": "our DFT code", "known_error": "In our tests on 61 crystals, our DFT code and VASP agreed within 0.05 eV on a centre and 1 point on a share nine times in ten, but another choice of orbitals often changes a share by 10 to 60% of itself, and typically moves a centre by 0.1 eV, or by 0.3 for an early metal's d and 0.7 for a metal's p."}, "notes": ["Our DFT code projects the states on free atoms' orbitals, made orthogonal by Löwdin's method, and our own script averages over energy, so counts and shares are approximate.", "A shell's centre is the mean energy of the middle 80% of its filled states, over all its element's atoms, and its marks are the means around their 10% and 90% points. Its count includes its share of the bonds, so a formally empty shell has one too.", "Energies are from the valence-band top, and states are counted down to −12 eV. A shell may have gaps between its marks, so its centre is a mean and needn't be a level. Weight in a distant band can pull a mark far out, and the centre too.", "The shares of the highest filled and the lowest empty state are means over any states that are degenerate with them. Those within 0.3 eV can differ, since a flatter band nearby can outweigh that state.", "The rest of the states lies in shells that aren't named, such as most elements' outer s, or in no orbital, as between the atoms.", "These states are calculated without spin–orbit coupling, which would split I 5p.", "The remaining notes are on the crystal's structure and ground state.", "In a crystal of molecules, the gap in r²SCAN+rVV10 was typically 35 to 45% narrower than by G₀W₀ in our tests."], "caution": "Some of these results are doubtful; see the notes after them.", "values": {"filled_shells": {"C 2p": {"electrons_per_atom": 2.7, "centre_eV": -5.02, "lower_mark_eV": -9.2, "upper_mark_eV": -1.3}, "H 1s": {"electrons_per_atom": 0.6, "centre_eV": -5.9, "lower_mark_eV": -9.8, "upper_mark_eV": -3.5}, "O 2p": {"electrons_per_atom": 4.7, "centre_eV": -3.42, "lower_mark_eV": -7.3, "upper_mark_eV": -1.0}, "N 2p": {"electrons_per_atom": 3.7, "centre_eV": -6.04, "lower_mark_eV": -10.5, "upper_mark_eV": -1.0}, "I 5p": {"electrons_per_atom": 4.9, "centre_eV": -1.69, "lower_mark_eV": -4.3, "upper_mark_eV": -0.5}}, "shares_within_0.3_eV_of_the_valence_band_top_percent": {"C 2p": 52, "I 5p": 29, "N 2p": 12, "O 2p": 6, "the rest": 1}, "shares_within_0.3_eV_of_the_conduction_band_bottom_percent": {"C 2p": 75, "I 5p": 5, "O 2p": 5, "H 1s": 4, "the rest": 10}, "shares_of_the_highest_filled_state_percent": {"C 2p": 53, "I 5p": 31, "N 2p": 10, "O 2p": 5, "the rest": 1}, "shares_of_the_lowest_empty_state_percent": {"C 2p": 79, "O 2p": 5, "H 1s": 4, "I 5p": 2, "the rest": 9}}, "structure": {"cell": {"a": 9.236, "b": 10.335, "c": 9.293, "beta": 108.16}, "sites": [["C", "4e", 0.0477, 0.2102, 0.4906], ["C", "4e", 0.1363, 0.6088, 0.5456], ["C", "4e", 0.1627, 0.1359, 0.613], ["C", "4e", 0.1663, 0.5867, 0.7004], ["C", "4e", 0.2203, 0.5421, 0.4672], ["C", "4e", 0.2814, 0.5017, 0.7757], ["C", "4e", 0.3341, 0.0439, 0.042], ["C", "4e", 0.3656, 0.0621, 0.1972], ["H", "4e", -0.0033, 0.6828, 0.3455], ["H", "4e", 0.1014, 0.6359, 0.7622], ["H", "4e", 0.1296, 0.034, 0.6041], ["H", "4e", 0.174, 0.1712, 0.7265], ["H", "4e", 0.1963, 0.5595, 0.347], ["H", "4e", 0.2733, 0.1425, 0.594], ["H", "4e", 0.3052, 0.0131, 0.3961], ["H", "4e", 0.3986, 0.0945, 0.98], ["O", "4e", 0.0202, 0.1812, 0.356], ["N", "4e", 0.0229, 0.6926, 0.4599], ["I", "4e", 0.4547, 0.6847, 0.1861]], "relaxed_in": "r²SCAN+rVV10", "starting_structure": "a measured one from the Crystallography Open Database"}, "ground_state": {"method": "r²SCAN+rVV10", "program": "our DFT code", "energy_above_hull_meV_per_atom": 220, "magnetic_order": "none"}, "notes_on_the_results": {"notes": ["What a shell has below the lowest energy that is counted, as in the 2s bands of N, O and F, is left out, so its count can be short. That limit may run through a band here, so the marks and centres of N 2p may depend on it."]}, "run_times": {"this_property": ["Our DFT code, r²SCAN+rVV10 single point with density of states (76 atoms, 3×3×3 k-mesh, 294-point k-mesh for the density of states): 4.6 min on 16 vCPUs (Intel Xeon)."]}}